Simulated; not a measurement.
{"formula": "CaWO4", "space_group": "P2/c", "property": "infrared spectrum", "method": {"name": "r²SCAN, from the harmonic vibrations at Γ and the Born charges", "program": "dft", "known_error": "In our tests of r²SCAN on 200 measured infrared and Raman lines of 41 crystals, half of the frequencies were within 1.6% and nine in ten within 7%, soft ones worst, but no intensity was compared with a measurement."}, "notes": ["By symmetry, the optical modes are 8Ag + 10Bg, seen in Raman spectra alone; and 7Au + 8Bu, seen in infrared spectra alone.", "Only a few kinds of bond are examined in naming a mode's motion, so it may also stretch others.", "The lines are at their harmonic, transverse frequencies. Stability away from Γ wasn't calculated. Intensities are areas, averaged over directions and for a mole of the formula as it's written. A relative one has the largest as 100, and is null where symmetry forbids the line. Brackets give the direction of the field that is absorbed. Only the main shares of the kinetic energy are given.", "The values leave out spin–orbit coupling.", "The remaining notes are on the crystal's structure and ground state.", "In a wide-gap oxide of Ti, V, Nb, Ta, Mo or W, the gap in r²SCAN is typically 0 to 15% below the measured edge of absorption, by our tests."], "caution": "The crystal's structure or ground state is in some doubt; see the notes after the results.", "structure": {"cell": {"a": 5.161, "b": 5.713, "c": 5.189, "beta": 94.28}, "sites": [["Ca", "2e", 0, 0.2209, 0.25], ["W", "2f", 0.5, 0.6844, 0.25], ["O", "4g", 0.2647, 0.1157, 0.6121], ["O", "4g", 0.2901, 0.4169, 0.0164]], "relaxed_in": "r²SCAN", "starting_structure": "a guess, made by putting other elements into another crystal's structure, and relaxing or resizing it with learned potentials"}, "values": {"infrared_active_lines": 15, "strongest_line_cm-1": 582, "its_intensity_km_per_mol": 1299, "total_intensity_km_per_mol": 5086, "highest_polar_longitudinal_frequency_cm-1": 926, "lines": [{"frequency_cm-1": 80, "symmetry": "Bg", "relative_intensity": null, "raman_active": true, "kinetic_energy": "W 87%"}, {"frequency_cm-1": 89, "symmetry": "Ag", "relative_intensity": null, "raman_active": true, "kinetic_energy": "O 44%, W 33%, Ca 23%"}, {"frequency_cm-1": 89, "symmetry": "Bu (⊥ b)", "relative_intensity": 9, "raman_active": false, "kinetic_energy": "O 68%, Ca 30%"}, {"frequency_cm-1": 115, "symmetry": "Bg", "relative_intensity": null, "raman_active": true, "kinetic_energy": "O 82%"}, {"frequency_cm-1": 156, "symmetry": "Au (∥ b)", "relative_intensity": 9, "raman_active": false, "kinetic_energy": "Ca 82%"}, {"frequency_cm-1": 178, "symmetry": "Bg", "relative_intensity": null, "raman_active": true, "kinetic_energy": "W 60%, Ca 26%"}, {"frequency_cm-1": 197, "symmetry": "Ag", "relative_intensity": null, "raman_active": true, "kinetic_energy": "W 53%, O 35%"}, {"frequency_cm-1": 206, "symmetry": "Bg", "relative_intensity": null, "raman_active": true, "kinetic_energy": "Ca 87%"}, {"frequency_cm-1": 214, "symmetry": "Bu (⊥ b)", "relative_intensity": 12, "raman_active": false, "kinetic_energy": "Ca 56%, O 40%"}, {"frequency_cm-1": 226, "symmetry": "Ag", "relative_intensity": null, "raman_active": true, "kinetic_energy": "Ca 52%, O 47%"}, {"frequency_cm-1": 247, "symmetry": "Bu (⊥ b)", "relative_intensity": 4, "raman_active": false, "kinetic_energy": "O 58%, W 22%, Ca 20%"}, {"frequency_cm-1": 266, "symmetry": "Au (∥ b)", "relative_intensity": 2, "raman_active": false, "kinetic_energy": "O 99%"}, {"frequency_cm-1": 274, "symmetry": "Ag", "relative_intensity": null, "raman_active": true, "kinetic_energy": "O 85%"}, {"frequency_cm-1": 281, "symmetry": "Bg", "relative_intensity": null, "raman_active": true, "kinetic_energy": "O 86%"}, {"frequency_cm-1": 295, "symmetry": "Bu (⊥ b)", "relative_intensity": 21, "raman_active": false, "kinetic_energy": "O 63%, W 20%, Ca 17%"}, {"frequency_cm-1": 309, "symmetry": "Bu (⊥ b)", "relative_intensity": 42, "raman_active": false, "kinetic_energy": "O 54%, Ca 44%"}, {"frequency_cm-1": 313, "symmetry": "Bg", "relative_intensity": null, "raman_active": true, "kinetic_energy": "Ca 53%, O 27%, W 20%"}, {"frequency_cm-1": 343, "symmetry": "Au (∥ b)", "relative_intensity": 5, "raman_active": false, "kinetic_energy": "O 91%"}, {"frequency_cm-1": 369, "symmetry": "Bg", "relative_intensity": null, "raman_active": true, "kinetic_energy": "O 87%"}, {"frequency_cm-1": 389, "symmetry": "Au (∥ b)", "relative_intensity": 33, "raman_active": false, "kinetic_energy": "O 90%"}, {"frequency_cm-1": 415, "symmetry": "Ag", "relative_intensity": null, "raman_active": true, "kinetic_energy": "O 97%"}, {"frequency_cm-1": 423, "symmetry": "Bu (⊥ b)", "relative_intensity": 11, "raman_active": false, "kinetic_energy": "O 93%"}, {"frequency_cm-1": 486, "symmetry": "Au (∥ b)", "relative_intensity": 4, "raman_active": false, "kinetic_energy": "O 99%"}, {"frequency_cm-1": 522, "symmetry": "Bg", "relative_intensity": null, "raman_active": true, "kinetic_energy": "O 98%"}, {"frequency_cm-1": 544, "symmetry": "Ag", "relative_intensity": null, "raman_active": true, "kinetic_energy": "O 99%"}, {"frequency_cm-1": 582, "symmetry": "Bu (⊥ b)", "relative_intensity": 100, "raman_active": false, "kinetic_energy": "O 90%", "motion": "stretches W–O"}, {"frequency_cm-1": 683, "symmetry": "Au (∥ b)", "relative_intensity": 45, "raman_active": false, "kinetic_energy": "O 95%", "motion": "stretches W–O"}, {"frequency_cm-1": 688, "symmetry": "Bg", "relative_intensity": null, "raman_active": true, "kinetic_energy": "O 97%", "motion": "stretches W–O"}, {"frequency_cm-1": 714, "symmetry": "Ag", "relative_intensity": null, "raman_active": true, "kinetic_energy": "O 97%", "motion": "stretches W–O"}, {"frequency_cm-1": 796, "symmetry": "Bg", "relative_intensity": null, "raman_active": true, "kinetic_energy": "O 91%", "motion": "stretches W–O"}, {"frequency_cm-1": 803, "symmetry": "Bu (⊥ b)", "relative_intensity": 73, "raman_active": false, "kinetic_energy": "O 89%", "motion": "stretches W–O"}, {"frequency_cm-1": 883, "symmetry": "Au (∥ b)", "relative_intensity": 20, "raman_active": false, "kinetic_energy": "O 99%", "motion": "stretches W–O"}, {"frequency_cm-1": 911, "symmetry": "Ag", "relative_intensity": null, "raman_active": true, "kinetic_energy": "O 96%", "motion": "stretches W–O"}]}, "ground_state": {"method": "r²SCAN", "program": "dft", "energy_above_hull_meV_per_atom": 33, "magnetic_order": "none"}, "notes_on_the_results": {"notes": ["The Born charges, as means over directions and each element's atoms, are 2.81 for Ca, 5.42 for W and −2.06 for O. A line's dipole needn't follow from the mean Born charges, since their principal values run from −3.64 to −0.89 for O.", "The remaining notes are on the crystal's structure and ground state.", "The crystal lies 33 meV per atom above another structure of this formula, a measured one (COD 9009627) in space group I4_1/a."]}, "run_times": {"this_property": ["r²SCAN DFPT Γ-point phonons, permittivity and Born charges with their ground state (12 atoms, 60 k-points, further k-points of its own for the field's response): 20 s on 16 vCPUs (AMD EPYC)."]}}